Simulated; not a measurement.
{"formula": "KTaP2O6(P2O7)", "space_group": "P2_12_12_1", "property": "point defect", "of": {"defect": "N on O's site", "site": ["O", "4a", 0.0083, 0.2688, 0.5119]}, "method": {"name": "r²SCAN supercell at one k-point, searched from several starting structures in PBEsol, relaxed in VASP, given its energies by single points in our DFT code, corrected for its size, and set against HSE06's band edges", "program": "VASP 6.6.1 for the supercells' structures, with our DFT code for their energies, our DFT code for the band edges and the permittivity, our DFT code for the search for higher spins, and pydefect 0.10.1 for the correction", "known_error": "Twenty-four acceptors' levels were 0.26 eV from measured ones on average, and mostly too deep; formation energies were 0.5 eV off for Schottky and Frenkel pairs, nearly all in halides, and a like calculation of neutral oxygen vacancies was 0.8 eV off. All those tests but the oxygen vacancies' had VASP's energies for the supercells, and not our DFT code's. For those energies the cells weren't relaxed again in our DFT code, which would usually change the energies only slightly. A capture's relaxation and emission peak are more sensitive to that."}, "notes": ["Charges from +1 to −1 were calculated, in a supercell of 152 atoms whose images lie 11.0 Å apart. There, at one mean-value k-point, away from Γ, VASP relaxed eleven defect structures with PBEsol, and then, with r²SCAN, the best at each charge that the defect held. A relaxation stops, often at its first step in the second functional, once it is predicted to gain under 4 meV more in the first or 8 meV in the second, and that gain is counted. One that runs out of steps may have up to 50 meV left. The size correction (after Kumagai and Oba) uses a static permittivity of 6.5 to 8.0 by axis. Of three sites it is on the one that is lowest at a charge of −1, by 0.53 and 2.49 eV in PBEsol. Its other charges were started only there, and on another site its levels may differ. Of the 13 sites that O has, only three were calculated.", "The remaining notes are on the crystal's structure and ground state.", "In a wide-gap oxide of Ti, V, Nb, Ta, Mo or W, the gap in r²SCAN is typically 0 to 15% below the measured edge of absorption, by our tests.", "With spin–orbit coupling a gap in r²SCAN is usually too narrow, so it needn't be nearer the real one than the gap without."], "caution": "Some of these results are doubtful; see the notes after them.", "values": {"host_band_gap_eV": 5.43, "stable_charges": null, "transition_levels": [{"charges": "+1/0", "above_valence_band_eV": null, "below_conduction_band_eV": null}, {"charges": "0/-1", "above_valence_band_eV": 2.18, "below_conduction_band_eV": 3.25}], "formation_energy_with_fermi_level_at_valence_band_top_eV": {"+1": null, "0": 2.42, "-1": 4.6}, "formation_energy_with_fermi_level_in_mid_gap_eV": 1.88, "growth_for_these_energies": {"favours_the_defect": "most", "chemical_potentials_from_elements_at_0_K_eV": {"N": -1.03, "O": -3.08}, "in_equilibrium_with": ["N₂ gas at 1000 K and 1 bar", "elemental P", "solid KTa(PO₄)₂ from the Materials Project"]}, "unpaired_electrons": {"+1": null, "0": 1, "-1": 0}, "capture_of_a_carrier": {"charge_before": 0, "captures": "electron", "zero_phonon_line_eV": 3.25, "relaxation_energy_eV": 1.44, "mean_phonon_energy_meV": 89, "huang_rhys_factor": 16.1, "classical_barrier_to_nonradiative_capture_eV": 0.57, "emission_peak_if_radiative_eV": 1.82, "emission_width_at_300_K_eV": 0.87}}, "structure": {"cell": {"a": 7.072, "b": 8.453, "c": 17.972}, "sites": [["K", "4a", 0.2402, 0.2006, 0.024], ["Ta", "4a", 0.2273, 0.7812, 0.7906], ["P", "4a", 0.0587, 0.7868, 0.073], ["P", "4a", 0.0803, 0.3921, 0.5729], ["P", "4a", 0.0992, 0.8418, 0.3207], ["P", "4a", 0.0984, 0.4005, 0.8344], ["O", "4a", 0.0083, 0.2688, 0.5119], ["O", "4a", 0.0052, 0.8328, 0.8542], ["O", "4a", 0.042, 0.557, 0.5543], ["O", "4a", 0.0523, 0.8414, 0.4], ["O", "4a", 0.0683, 0.3005, 0.2317], ["O", "4a", 0.0833, 0.8321, 0.7022], ["O", "4a", 0.0989, 0.399, 0.9158], ["O", "4a", 0.1168, 0.2394, 0.3828], ["O", "4a", 0.1346, 0.563, 0.7976], ["O", "4a", 0.15, 0.9361, 0.0919], ["O", "4a", 0.185, 0.9974, 0.2905], ["O", "4a", 0.1978, 0.6384, 0.0787], ["O", "4a", 0.2436, 0.7075, 0.2961]], "relaxed_in": "r²SCAN", "starting_structure": "a calculated one from the Materials Project"}, "ground_state": {"method": "r²SCAN", "program": "our DFT code", "energy_above_hull_meV_per_atom": 0, "magnetic_order": "none"}, "notes_on_the_results": {"notes": ["Aligned by the mean electrostatic potential, HSE06's valence-band top lies 0.82 eV below r²SCAN's, and its conduction-band bottom 0.31 eV above r²SCAN's, whose gap is 4.29 eV with the supercell's settings. These values leave out spin–orbit coupling, which narrows the ground state's gap by 0.11 eV. Unless it is said below, a deep level stays put while those edges move, so its depth changes by that edge's shift.", "The formation energies and levels are from single points in our DFT code with r²SCAN, at the same k-point, on the structures that VASP relaxed: the perfect cell's and the defect's at charges of +1, 0 and −1. The elements' energies are our DFT code's too, as the chemical potentials are. The structures, the spins, the orbitals that decide which states count and the relaxation that follows a capture are VASP's. So are r²SCAN's own gap and band edges above, and the energy by which the perfect crystal traps a carrier, which therefore compares only roughly with the energies here.", "At a charge of −1, it has 2 P at 1.56 Å, where O had 2 P at 1.60 Å. At a charge of 0, with one unpaired electron and 53% of the atoms' spin on one N, it has 2 P at 1.61 Å, where O had 2 P at 1.60 Å, and lies 0.4 Å off the site. At a charge of +1, with two unpaired electrons and 38% of the atoms' spin on one N, it has 2 P at 1.64 Å, where O had 2 P at 1.60 Å.", "Where a closed shell's last filled and first empty orbitals lay close in energy and were at least partly localised, our DFT code relaxed it in r²SCAN both without spin and as a triplet. For the charge of +1, where they lay 0.06 eV apart, the triplet was then relaxed in VASP too, and there it lies 0.29 eV lower than the closed shell, and so takes its place. No state with opposed spins and no net moment was sought.", "At a charge of 0 the defect can capture an electron from the conduction-band bottom, which frees 3.25 eV. The atoms then move, by 3.2 amu^½ Å in mass-weighted distance, and give 1.44 eV to phonons, so the emission peaks at 1.82 eV. Of that relaxation, 0.32 eV is the correction for the cell's size, mostly for the ions' polarisation beyond it. The motion and its forces are only those within the cell. By the forces that set off that motion, the phonons' mean energy is 89 meV, and so the Huang–Rhys factor is 16. That makes the band 0.84 eV wide at half its height in the cold, and 0.87 eV at 300 K. The two states' parabolas cross 0.57 eV up, which is the classical barrier to capture without light. Any error in HSE06's gap passes into these energies. Stiff modes rule the phonons' mean energy, so the Huang–Rhys factor is a lower bound. The electron is taken from its band's edge, though by this method it first traps itself in this crystal, by 0.95 eV, which would lower the zero-phonon line by as much. In our tests in GaN, this method's emission peaks were 0.15 to 0.9 eV too low.", "This method gives each carrier all of its band edge's move from r²SCAN to HSE06, or none of it, though a carrier may really take a part. Carriers that several atoms near the defect share are given none, which may leave the calculated state too low at a charge of +1 and 0. So the energy at a charge of +1 turns on that, and isn't settled. That leaves the list of stable charges and the level (+1/0) unsettled.", "N₂ and O₂ are taken as no richer than at 1000 K and 1 bar, and all else is at 0 K. With the Fermi level less than 0.83 eV below the conduction-band bottom its energy is below zero, so it would form until it had pushed the Fermi level back.", "By this method, the last hole at a charge of +1 is bound hardly more deeply, if at all, than one that traps itself in the perfect crystal, which gains 1.39 eV with its self-interaction avoided. So it may belong or pass to the host, and that charge may not be stable. Each charge's spin was chosen at a k-point that splits degenerate levels, and in PBEsol unless another came close there or a triplet was run as above, so a higher one may be the true one. Only the nearest neighbours are listed, so longer bonds may be left out. In such a compound of Ta, HSE06's gap may be too wide as well as too narrow, and the levels' depths err with it. The edges' error also passes into the formation energies of charged states, and of those with a shallow or localised carrier.", "With two or more holes, this defect may have a lower structure than the search found, since the atoms around it can then bond or move in more ways than were tried. So the values that this is likeliest to change aren't given, and the others are for the structures that were found.", "The remaining notes are on the crystal's structure and ground state.", "The ground state's band edges weren't searched for again with spin–orbit coupling, so its gap with that may be too wide."]}, "run_times": {"this_property": ["Our DFT code, HSE06 single point with band energies (76 atoms, 9 k-points, bands at 1 k-point): 7.1 min on 32 vCPUs (AMD EPYC).", "Our DFT code, r²SCAN single point with band energies (76 atoms, 16 k-points, bands at 4 k-points): 94 s on 16 vCPUs (Intel Xeon).", "Our DFT code, r²SCAN DFPT Γ-point phonons, permittivity and Born charges with their ground state (76 atoms, 8 k-points, further k-points of its own for the field's response): 23 min on 16 vCPUs (Intel Xeon).", "pydefect, finite-size charge corrections, 14 runs: 2 to 3 s each on 4 vCPUs, summing to 30 s.", "Our DFT code, r²SCAN relaxation of a supercell's atoms, to compare its spins (152 atoms, 1 k-point, 4 steps): 8.4 min on 4 vCPUs (Intel Xeon).", "Our DFT code, r²SCAN relaxation of a supercell's atoms, to compare its spins (152 atoms, 1 k-point, spin-polarised, 6 steps): 7.8 min on 16 vCPUs (Intel Xeon).", "Our DFT code, r²SCAN single point, 4 runs (152 atoms, 1 k-point): from 2.9 min (charged cell) to 9.2 min (spin-polarised, charged cell) on 4 vCPUs (Intel Xeon), summing to 23 min.", "Its runs, timed or not, include those on the perfect crystal, and any on an element, but not those behind its hull of competing phases."]}}